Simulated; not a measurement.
{"formula": "Sr3TeO4I2", "space_group": "Amm2", "property": "refractive index and optical absorption", "method": {"name": "r²SCAN with spin–orbit coupling, by independent particles, with the shift that would give HSE06's gap without the coupling, and without excitons, local fields or phonons", "program": "dft", "known_error": "In our tests it missed 15 measured gaps of compounds of Tl, Pb or Bi by 0.4 eV on average, mostly too low, and eight refractive indices were 4% too high."}, "notes": ["Each transition is smeared by 0.1 eV, which limits how well an onset is placed.", "Local fields, which are strong in a molecule or a molecular ion, would lower the index most along its bonds, and can halve the birefringence.", "The remaining notes are on the crystal's structure and ground state.", "The gap in r²SCAN is typically 20 to 30% too narrow, by our tests."], "values": {"refractive_index_at_long_wavelengths": 1.96, "electronic_permittivity": 3.85, "refractive_index_at_589_nm": 2.01, "refractive_index_at_589_nm_by_polarisation": {"along a": 2.05, "along b": 2.05, "along c": 1.94}, "birefringence_at_long_wavelengths": 0.102, "birefringence_at_589_nm": 0.111, "abbe_number": 27, "onset_of_direct_absorption_at_1_per_μm_eV": 4.5, "onset_above_band_gap_eV": 0.3, "onset_of_direct_absorption_at_10_per_μm_eV": 5.07, "direct_absorption_at_589_nm_per_μm": 0, "efficiency_of_an_ideal_solar_cell_0.5_μm_thick_by_direct_absorption_percent": 0.0}, "structure": {"cell": {"a": 5.8, "b": 5.813, "c": 13.831}, "sites": [["Sr", "2a", 0, 0, 0], ["Sr", "2a", 0, 0, 0.3239], ["Sr", "2b", 0.5, 0, 0.5026], ["Te", "2b", 0.5, 0, 0.8533], ["I", "2a", 0, 0, 0.6445], ["I", "2b", 0.5, 0, 0.1561], ["O", "8f", 0.2731, 0.2267, 0.9057]], "relaxed_in": "r²SCAN", "starting_structure": "a calculated one, made by putting other elements into a structure from the Materials Project or the Crystallography Open Database and relaxing it with the learned potential PET-OMat"}, "ground_state": {"method": "r²SCAN", "program": "dft", "energy_above_hull_meV_per_atom": 0, "magnetic_order": "none"}, "notes_on_the_results": {"notes": ["Every transition is moved up by 0.65 eV, which without the coupling would make the least direct gap 4.59 eV, as in HSE06. The coupling narrows r²SCAN's least direct gap by 0.17 eV, to 3.77 eV, which the shift makes 4.41 eV. It narrows r²SCAN's band gap by 0.05 eV, and the same change turns the 4.25 eV in HSE06 into 4.20 eV.", "Some polarisation reaches 1 per μm at 4.47 eV, and at 4.65 eV all of them do, a spread of 0.18 eV. By axis, it is first reached at 4.55 eV along a, 4.65 eV along b and 4.47 eV along c.", "Up to 11 eV, the mean ε₂, smoothed by 0.1 eV, has a peak of 6.9 at 7.2 eV.", "Without the coupling, by the same functional and shift, absorption would reach 1 per μm at 4.61 eV, which is 0.36 eV above its band gap of 4.25 eV; the spread between polarisations would be 0.12 eV; the index at 589 nm would be 2.01; the Abbe number would be 27.5; a film's efficiency would be 0.0%.", "The onsets share the error of HSE06's gap. In our tests on crystals other than halides to which it gave 4 to 6 eV, HSE06 missed 14 measured band gaps by 0.4 eV on average, nearly always too narrow, and 28 edges of absorption by as much, either way."]}, "run_times": {"this_property": ["HSE06 single point with band energies (10 atoms, 24 k-points, bands at 3 k-points): 17 s on 16 vCPUs (Intel Xeon).", "r²SCAN+SOC single point with band energies (10 atoms, 36 k-points, with a search for the band edges over many further k-points): 27 s on 16 vCPUs (Intel Xeon).", "r²SCAN+SOC single point with independent-particle optics (10 atoms, 75 k-points, 4,800-point k-mesh for the optics, 222 bands): 16 min on 16 vCPUs (Intel Xeon).", "r²SCAN single point with independent-particle optics (10 atoms, 75 k-points, 4,800-point k-mesh for the optics, 111 bands): 3.1 min on 16 vCPUs (Intel Xeon).", "r²SCAN single point with independent-particle optics (10 atoms, 64 k-points, 32-point k-mesh for the optics, 111 bands, k·p interpolation between the k-points): 83 s on 4 vCPUs (Intel Xeon).", "Together these used 5.5 vCPU-hours."]}}